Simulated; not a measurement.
{"formula": "Mg2Ti4CN", "space_group": "P-3m1", "property": "orbital make-up of the electronic states", "method": {"name": "r²SCAN, with Löwdin's projections of the states", "program": "our DFT code", "known_error": "In our tests on 61 crystals, our DFT code and VASP agreed within 0.05 eV on a centre and 1 point on a share nine times in ten, but another choice of orbitals often changes a share by 10 to 60% of itself, and typically moves a centre by 0.1 eV, or by 0.3 for an early metal's d and 0.7 for a metal's p."}, "notes": ["Our DFT code projects the states on free atoms' orbitals, made orthogonal by Löwdin's method, and our own script averages over energy, so counts and shares are approximate.", "A shell's centre is the mean energy of the middle 80% of its filled states, over all its element's atoms, and its marks are the means around their 10% and 90% points. Its count includes its share of the bonds, so a formally empty shell has one too.", "What a shell has below the lowest energy that is counted, as in the 2s bands of N, O and F, is left out, so its count can be short.", "Energies are from the Fermi level, and states are counted down to −12 eV. A shell may have gaps between its marks, so its centre is a mean and needn't be a level. Weight in a distant band can pull a mark far out, and the centre too.", "Densities of states are of both spins, and are converged to about 5%, except beside narrow peaks and in dips. Those at the Fermi level are averaged over about 0.1 eV, so beside a steep edge they take in its tail.", "The rest of the states lies in shells that aren't named, such as most elements' outer s, or in no orbital, as between the atoms. Most metals' empty p shells aren't projected on, so their neighbours' counts and shares take in part of that weight."], "values": {"filled_shells": {"Ti 3d": {"electrons_per_atom": 2.8, "centre_eV": -2.0, "lower_mark_eV": -5.7, "upper_mark_eV": -0.3}, "C 2p": {"electrons_per_atom": 3.4, "centre_eV": -3.49, "lower_mark_eV": -4.8, "upper_mark_eV": -2.4}, "N 2p": {"electrons_per_atom": 4.2, "centre_eV": -5.57, "lower_mark_eV": -6.6, "upper_mark_eV": -4.7}}, "states_at_the_fermi_level_per_eV_per_atom": 0.59, "mean_states_per_eV_per_atom_in_ranges_from_the_fermi_level": {"−1.5 to 0 eV": 0.72, "−0.3 to 0 eV": 0.65, "0 to 0.3 eV": 0.58, "0 to 1.5 eV": 0.63}, "shares_at_the_fermi_level_percent": {"Ti 3d": 76, "N 2p": 2, "C 2p": 1, "the rest": 21}, "states_at_the_fermi_level_per_eV_per_atom_of_its_element": {"Ti 3d": 0.9, "C 2p": 0.065, "N 2p": 0.082}}, "structure": {"cell": {"a": 3.074, "c": 14.695}, "sites": [["Mg", "2d", "1/3", "2/3", 0.2527], ["Ti", "2d", "1/3", "2/3", 0.574], ["Ti", "2d", "1/3", "2/3", 0.9233], ["C", "1a", 0, 0, 0], ["N", "1b", 0, 0, 0.5]], "relaxed_in": "r²SCAN", "starting_structure": "a calculated one from the Open Quantum Materials Database"}, "ground_state": {"method": "r²SCAN", "program": "our DFT code", "energy_above_hull_meV_per_atom": 56, "magnetic_order": "none"}, "notes_on_the_results": {"notes": ["Within 1.5 eV of the Fermi level the density of states, per eV and atom and averaged over about 0.1 eV, is highest (1.00) at −0.60 eV. Within 1.5 eV of the Fermi level it is lowest (0.53) at +0.50 eV."]}, "run_times": {"this_property": ["Our DFT code, r²SCAN single point with density of states (8 atoms, 507 k-points, 3,125-point k-mesh for the density of states): 14 s on 16 vCPUs (AMD EPYC)."]}}